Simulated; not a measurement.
{"formula": "Ta6Mo5Sn", "space_group": "Immm", "property": "Bader charges", "method": {"name": "r²SCAN, with Bader's analysis of the density", "program": "our DFT code", "known_error": "In our tests on over 100 crystals, our DFT code's and VASP's mean charges of an element differed by 0.01 e in the median, and by about 0.3 e at most, in perchlorates, where our DFT code's match a calculation with all the electrons."}, "notes": ["Sites are numbered by element in the order of the structure's list, and are given only where an element's atoms differ by 0.05 e or more.", "A Bader charge is not an oxidation state: in a salt it's usually smaller, and in an alloy it also counts how the atoms share the space.", "Our own script averages the atoms' charges, and gives any maximum of the density on a bond between two like atoms of a non-metal or metalloid to those atoms.", "Electrons between the atoms, as in an electride, count as an atom's unless the density has a maximum there.", "The values leave out spin–orbit coupling.", "The remaining notes are on the crystal's structure and ground state.", "r²SCAN puts grey tin, the reference for Sn, about 0.1 eV per atom too far below white tin, the metal (against the real difference in Mehl et al., arXiv:2010.07168). So a metal's formation energy can be about 0.1 eV too high for each Sn atom, as our fit to measured intermetallics also finds, with a wide scatter. That changes its energy above the hull only where elemental Sn is a competing phase."], "structure": {"cell": {"a": 4.577, "b": 6.534, "c": 13.733}, "sites": [["Ta", "4g", 0, 0.2321, 0], ["Ta", "8l", 0, 0.2567, 0.3286], ["Mo", "2b", 0, 0.5, 0.5], ["Mo", "4i", 0, 0, 0.1687], ["Mo", "4j", 0.5, 0, 0.3396], ["Sn", "2c", 0.5, 0.5, 0]], "relaxed_in": "r²SCAN", "starting_structure": "a calculated one from the Alexandria database"}, "values": {"mean_charges_e": {"Ta": 0.59, "Mo": -0.56, "Sn": -0.71}, "charges_of_unlike_sites_e": {"Mo1": -0.63, "Mo2": -0.51, "Mo3": -0.58}, "mean_basin_volumes_Å3": {"Ta": 15.8, "Mo": 18.0, "Sn": 20.4}}, "ground_state": {"method": "r²SCAN", "program": "our DFT code", "energy_above_hull_meV_per_atom": 22, "magnetic_order": "none"}, "run_times": {"this_property": ["Our DFT code, r²SCAN single point with Bader charges (12 atoms, 480 k-points): 16 s on 16 vCPUs (AMD EPYC)."]}}